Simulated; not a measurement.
{"series": "A molecule parts over two of the surface's atoms (the etchant: X₂; the proton's relay: none; the surface: bare InP(110); the earlier steps: 1 × X₂ on one In; the atoms to which its halves are drawn: In and P)", "what_changes": "the halogen X", "about": "These values are gathered from the members' own records, and the series may have further members that aren't given here. A pair of members is compared in the methods that have both. The methods disagree on it if two put it in opposite orders, each by more than any stated margin, and it's otherwise too close to tell if one is within that margin. Signs are counted likewise. A percentage is null where the mean size is within the margin. Agreement between methods doesn't show that they're right.", "quantities": [{"quantity": "the adsorption energy, in eV", "methods_and_checks": ["Plane-wave PAW DFT on slabs in the DFT code, with no zero-point terms. A learned potential proposed the structures, r²SCAN+rVV10 converged them, and any other method is a single point on those. This sort of step hasn't been checked against measurements. Where 17 saddles from the same search were set against experiments, mostly for small molecules on silicon and metals, r²SCAN+rVV10's energy from the gas was off by 0.38 eV on average (70% of their mean size), and too low in 16. RPBE has no dispersion term, so can put a state that dispersion binds, as it does a large adsorbed molecule, far too high. The methods' agreement is therefore also counted without it."], "members": [{"member": "F", "note": "Its own record lists a doubt. Its path starts with one bond already parted, for which no saddle was located. In its path's product the new halogen lies nearer to a second cation, In53.", "r²SCAN+rVV10": -0.24, "HSE06-D3(BJ)": -0.01, "rev-vdW-DF2": -0.22, "RPBE": -0.02}, {"member": "Cl", "note": "Its own record lists a doubt. Its path starts with one bond already parted, for which no saddle was located. On its path the gas has already split at other atoms by the path's start, at -2.97 eV in r²SCAN+rVV10, and the way on to the named cation is uphill. In its path's product the new halogen also bridges to a second cation, In50. The gas is whole there, but already has a chemical bond to the surface.", "HSE06-D3(BJ)": -0.63, "rev-vdW-DF2": -0.75, "RPBE": -0.04, "ωB97M-V": -0.36}, {"member": "Br", "note": "Its own record lists a doubt. Its path starts with one bond already parted, for which no saddle was located. On its path the gas has already split at other atoms by the path's start, at -2.44 eV in r²SCAN+rVV10, and the way on to the named cation is uphill. In its path's product the new halogen also bridges to a second cation, In50. The gas is whole there, but already has a chemical bond to the surface.", "HSE06-D3(BJ)": -1.02, "rev-vdW-DF2": -0.98, "RPBE": -0.21, "ωB97M-V": -0.66}]}, {"quantity": "the reaction energy, in eV", "methods_and_checks": ["Plane-wave PAW DFT on slabs in the DFT code, with no zero-point terms. A learned potential proposed the structures, r²SCAN+rVV10 converged them, and any other method is a single point on those. This sort of step hasn't been checked against measurements. Where 17 saddles from the same search were set against experiments, mostly for small molecules on silicon and metals, r²SCAN+rVV10's energy from the gas was off by 0.38 eV on average (70% of their mean size), and too low in 16. RPBE has no dispersion term, so can put a state that dispersion binds, as it does a large adsorbed molecule, far too high. The methods' agreement is therefore also counted without it."], "members": [{"member": "F", "note": "Its own record lists a doubt. In its path's product the new halogen lies nearer to a second cation, In53. Its path ends as *InF–F + F (on 1 P), where F63 is shared with In53.", "r²SCAN+rVV10": -6.0, "HSE06-D3(BJ)": -5.73, "rev-vdW-DF2": -5.71, "RPBE": -5.17, "ωB97M-V": -5.95}, {"member": "Cl", "note": "Its own record lists a doubt. On its path the gas has already split at other atoms by the path's start, at -2.97 eV in r²SCAN+rVV10, and the way on to the named cation is uphill. In its path's product the new halogen also bridges to a second cation, In50. Its path ends as *InCl–Cl + Cl (on 1 P), where Cl63 is shared with In50.", "r²SCAN+rVV10": -2.48, "HSE06-D3(BJ)": -2.31, "rev-vdW-DF2": -2.27, "RPBE": -1.61, "ωB97M-V": -2.41}, {"member": "Br", "note": "Its own record lists a doubt. On its path the gas has already split at other atoms by the path's start, at -2.44 eV in r²SCAN+rVV10, and the way on to the named cation is uphill. In its path's product the new halogen also bridges to a second cation, In50. Its path ends as *InBr–Br + Br (on 1 P), where Br63 is shared with In50.", "r²SCAN+rVV10": -1.92, "HSE06-D3(BJ)": -1.86, "rev-vdW-DF2": -1.74, "RPBE": -1.0, "ωB97M-V": -1.85}], "agreement": {"margin": 0.03, "all methods but RPBE": {"on_each_member's_sign": {"agree": 3, "disagree": 0}, "on_each_pair's_order": {"agree": 3, "disagree": 0}}, "all methods": {"on_each_member's_sign": {"agree": 3, "disagree": 0}, "on_each_pair's_order": {"agree": 3, "disagree": 0}}, "HSE06-D3(BJ) against r²SCAN+rVV10": {"on_each_member's_sign": {"agree": 3, "disagree": 0}, "on_each_pair's_order": {"agree": 3, "disagree": 0}, "mean_difference": 0.167, "mean_absolute_difference_as_percent_of_the_mean_size": 4.8, "mean_absolute_difference_in_changes_between_members_as_percent_of_their_mean_size": 5.1}, "rev-vdW-DF2 against r²SCAN+rVV10": {"on_each_member's_sign": {"agree": 3, "disagree": 0}, "on_each_pair's_order": {"agree": 3, "disagree": 0}, "mean_difference": 0.227, "mean_absolute_difference_as_percent_of_the_mean_size": 6.5, "mean_absolute_difference_in_changes_between_members_as_percent_of_their_mean_size": 2.7}, "ωB97M-V against r²SCAN+rVV10": {"on_each_member's_sign": {"agree": 3, "disagree": 0}, "on_each_pair's_order": {"agree": 3, "disagree": 0}, "mean_difference": 0.0633, "mean_absolute_difference_as_percent_of_the_mean_size": 1.8, "mean_absolute_difference_in_changes_between_members_as_percent_of_their_mean_size": 0.5}, "RPBE against r²SCAN+rVV10": {"on_each_member's_sign": {"agree": 3, "disagree": 0}, "on_each_pair's_order": {"agree": 3, "disagree": 0}, "mean_difference": 0.873, "mean_absolute_difference_as_percent_of_the_mean_size": 25.2, "mean_absolute_difference_in_changes_between_members_as_percent_of_their_mean_size": 2.2}}}]}